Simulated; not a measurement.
{"formula": "RbY(SeO4)2", "space_group": "P-3", "property": "orbital make-up of the electronic states", "method": {"name": "r²SCAN, with Löwdin's projections of the states", "program": "our DFT code", "known_error": "In our tests on 61 crystals, our DFT code and VASP agreed within 0.05 eV on a centre and 1 point on a share nine times in ten, but another choice of orbitals often changes a share by 10 to 60% of itself, and typically moves a centre by 0.1 eV, or by 0.3 for an early metal's d and 0.7 for a metal's p."}, "notes": ["Our DFT code projects the states on free atoms' orbitals, made orthogonal by Löwdin's method, and our own script averages over energy, so counts and shares are approximate.", "A shell's centre is the mean energy of the middle 80% of its filled states, over all its element's atoms, and its marks are the means around their 10% and 90% points. Its count includes its share of the bonds, so a formally empty shell has one too.", "What a shell has below the lowest energy that is counted, as in the 2s bands of N, O and F, is left out, so its count can be short.", "Energies are from the valence-band top, and states are counted down to −12 eV, or −17 for Rb 4p. A shell may have gaps between its marks, so its centre is a mean and needn't be a level. Weight in a distant band can pull a mark far out, and the centre too.", "The shares of the highest filled and the lowest empty state are means over any states that are degenerate with them. Those within 0.3 eV can differ, since a flatter band nearby can outweigh that state.", "The d shell of Y is wide enough to take in part of the neighbours' states, so its weight in the filled states can be too high.", "These states are calculated without spin–orbit coupling, which would split Rb 4p and Se 4p.", "The remaining notes are on the crystal's structure and ground state.", "The gap in r²SCAN is typically 20 to 30% too narrow, by our tests."], "caution": "Some of these results are doubtful; see the notes after them.", "structure": {"cell": {"a": 5.402, "c": 8.456}, "sites": [["Rb", "1a", 0, 0, 0], ["Y", "1b", 0, 0, 0.5], ["Se", "2d", "1/3", "2/3", 0.2669], ["O", "2d", "1/3", "2/3", 0.0761], ["O", "6g", 0.078, 0.3575, 0.3358]], "relaxed_in": "r²SCAN", "starting_structure": "a calculated one from the Alexandria database"}, "values": {"filled_shells": {"Rb 4p": {"electrons_per_atom": 6.0, "centre_eV": -7.76, "lower_mark_eV": -7.8, "upper_mark_eV": -7.7}, "Y 4d": {"electrons_per_atom": 1.1, "centre_eV": -3.07, "lower_mark_eV": -7.2, "upper_mark_eV": -0.8}, "Se 4p": {"electrons_per_atom": 1.4, "centre_eV": -5.03, "lower_mark_eV": -5.6, "upper_mark_eV": -3.4}, "O 2p": {"electrons_per_atom": 4.9, "centre_eV": -1.85, "lower_mark_eV": -5.5, "upper_mark_eV": -0.2}}, "shares_within_0.3_eV_of_the_valence_band_top_percent": {"O 2p": 98, "Y 4d": 1, "the rest": 1}, "shares_within_0.3_eV_of_the_conduction_band_bottom_percent": {"O 2p": 28, "Y 4d": 1, "Se 4p": 1, "the rest": 71}, "shares_of_the_highest_filled_state_percent": {"O 2p": 98, "the rest": 2}, "shares_of_the_lowest_empty_state_percent": {"O 2p": 25, "the rest": 74}}, "ground_state": {"method": "r²SCAN", "program": "our DFT code", "energy_above_hull_meV_per_atom": 14, "magnetic_order": "none"}, "notes_on_the_results": {"notes": ["The highest energy at which Rb 4p holds most of the states is −7.66 eV, and the next band begins 1.95 eV above that.", "The rest of the states lies in shells that aren't named, such as most elements' outer s, or in no orbital, as between the atoms. At the conduction-band bottom it is so large that the named shells are a poor description. Most metals' empty p shells aren't projected on, so their neighbours' counts and shares take in part of that weight.", "The remaining notes are on the crystal's structure and ground state.", "The crystal lies 14 meV per atom above another structure of this formula, one built by analogy with a form of RbLuS₂O₈, in space group P2/c."]}, "run_times": {"this_property": ["Our DFT code, r²SCAN single point with density of states (12 atoms, 108 k-points, 1,008-point k-mesh for the density of states): 8 s on 16 vCPUs (AMD EPYC)."]}}